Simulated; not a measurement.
{"formula": "Ba8Sn2Sb", "space_group": "C2/m", "property": "electric field gradients and quadrupole couplings", "method": {"name": "r²SCAN", "program": "dft", "known_error": "In our tests on 74 crystals, none a known magnet or with a U, 83 quadrupole couplings lay typically 10% from the measured ones, but small ones can be far off, and in four salts with nearly degenerate d orbitals Fe's Mössbauer splittings were mostly 1.6 to 3 times too large."}, "notes": ["Spin–orbit coupling is left out, which can move the gradients at and beside Sn and Sb. In our tests it moved some heavy elements' by next to nothing, and Bi's in Bi₂Se₃ by over half.", "The gradients are those of the magnetic state, whose order, uneven filling of the orbitals or slight distortion can give a site a gradient or an asymmetry that the structure's symmetry forbids."], "caution": "Some of these results are doubtful; see the notes after them.", "structure": {"cell": {"a": 23.554, "b": 5.717, "c": 8.063, "beta": 104.57}, "sites": [["Ba", "4i", 0.093, 0, 0.4382], ["Ba", "4i", 0.165, 0, 0.9905], ["Ba", "4i", 0.2754, 0, 0.6703], ["Ba", "4i", 0.4621, 0, 0.1959], ["Sn", "4i", 0.3187, 0, 0.2687], ["Sb", "2a", 0, 0, 0]], "relaxed_in": "r²SCAN", "starting_structure": "a calculated one from the Alexandria database"}, "values": {"sites": null}, "ground_state": {"method": "r²SCAN", "program": "dft", "energy_above_hull_meV_per_atom": 60, "magnetic_order": "ferromagnetic", "kind_of_order_is_decided_in_this_method": false}, "notes_on_the_results": {"notes": ["The gradients are for atoms at rest. Vzz is the tensor's principal value of largest size, in 10²¹ V/m², and η its asymmetry. C_Q is the size of eQVzz/h, for ¹²¹Sb, which has spin 5/2 and Q = −543 mb (Stone, IAEA, INDC(NDS)-0833, 2021). A site's number counts its element's sites in the structure's order. None is given as a value, since a gradient at Sb didn't settle.", "The gradient at Sb didn't settle, since its Vzz of about −8.38 changes by 2.51 on a coarser mesh of k-points.", "Vzz at other sites: Ba1 −5.51, Ba2 +1.31 (with η = 0.99, so of unsure sign), Ba3 −7.59 (with η = 0.89, so of unsure sign), Ba4 +6.09, Sn +6.45. Vzz at Ba1 and Ba2 is unsure, since it changes much with the k-points.", "At another element's site that isn't called unsure, a coarser mesh of k-points may change the gradient by up to a quarter, or by 0.04 × 10²¹ V/m² where it is small.", "The remaining notes are on the crystal's structure and ground state.", "The magnetic order is undecided, since a rougher run with opposed spins, which are slight within the atomic spheres, ended near or below parallel spins and wasn't followed up. DFT often gives a metal weak moments that the real one lacks, so this one's may not be real."]}, "run_times": {"this_property": ["r²SCAN single point with electric field gradients, 2 runs (11 atoms, spin-polarised): 6.7 min (200 k-points) and 41 min (405 k-points) on 16 vCPUs."]}}